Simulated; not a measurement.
{"step": "SiH3N(CH3)2* → N(CH3)2* + SiH3*", "covered_by": "Si*, 12 in the cell, or 8.9 a nm²", "face": "Mo₃Si(110)", "about": "Part of a network of reactions for the thermal atomic layer deposition of Mo3Si on itself. The slab was cut from the crystal at rev-vdW-DF2's lattice (a = 4.891 Å), and is 6.7 Å thick, with its lowest 44% of atoms held and Si outermost. In rev-vdW-DF2 it had the lowest surface energy of 15 endings of 5 low-index faces that aren't polar, each in its smallest cell, at chemical potentials midway between those of the film's equilibria with its two neighbouring solids. In rev-vdW-DF2's tests of this slab with Cl, CO and an adatom, a finer k-mesh than the energies' moved an energy of adsorption by up to 0.008 eV (0.5%), a wider cell (where the site was the same) by 0.005 eV (0.3%), and more held layers by 0.05 eV (3.1%), where the percentages are of those energies' mean size.", "method": "Plane-wave PAW DFT in our DFT code. rev-vdW-DF2 made the structures and vibrations, from starts that learned potentials proposed, and r²SCAN+rVV10, optB88-vdW and RPBE are single points on those structures. optB88-vdW is close kin to rev-vdW-DF2, so their agreement shows little. RPBE has no dispersion, so it binds large fragments too weakly, to the slab and to each other. A star marks what is adsorbed. Energies are electronic, with no zero-point energy unless they say so. PET-MAD ran with D3 dispersion. The slab is Mo48Si24, with its lowest 32 atoms held, in a cell of 1.35 nm² by 25 Å, with a dipole correction. Its k-mesh is 2×2 shifted for structures and 3×3 shifted for energies, which are extrapolated from a Gaussian smearing of 0.2 eV. Each energy had a search for lower electronic states. rev-vdW-DF2's also tested for a magnet, and the other methods have spin only where it found one. In a bond or a structure the slab's atoms are marked (s) and the layer's (l), and z is from the slab's highest atom under the layer alone. Atoms count as bonded within 1.22 times the sum of their covalent radii plus 0.1 Å, and hollows of different stacking aren't told apart. Wavenumbers are with the slab held still, so by the reduced mass the stretch of a bond to one of its atoms is too low, by up to about half where that atom is much the lighter. The layer is held still too, so the stretch of a heavy atom's bond to one of its light atoms can be several times too low. The layer serves as the surface. Its atoms stay near their places in the lowest arrangement found in which all touch the slab, and none of the slab's moves by over about 1.8 Å. Each energy is taken against that layer alone. Whatever the equation names is added to the whole layer. Whether such a layer would form, or last at a process's temperature, isn't tested here. Each reactant and product is at its lowest found, in a cell of its own with the whole layer. But SiH3N(CH3)2* was sought by landing the free molecule, so a lower form may lie behind a barrier. A path may pass through such a form, and the values still count from the given one.", "the_layer_alone_in_rev-vdW-DF2": {"copies_by_their_bonds": {"Si to 3 Mo and 2 Si": 6, "Si to 2 Mo and 2 Si": 4, "Si to 3 Mo and 1 Si": 2}, "contacts_of_bonding_length_between_copies": {"Si–Si": 9}}, "search": "The learned potential PET-MAD began 18 scans and 40 guesses with the bonds half made, and refined the lowest. DFT tried 2 of its lowest paths, and a lower one may exist. Moves between sites are taken to be faster than the step.", "known_errors": ["Against 15 barriers of small molecules on Ru, Rh, Ir and NiAl, derived from measurements (three are those of functionals that match molecular beams, one of them RPBE), the mean absolute error was 0.41 eV (46% of the mean size) in rev-vdW-DF2, 0.50 (55%) in r²SCAN+rVV10, 0.35 (39%) in optB88-vdW and 0.16 (18%) in RPBE. On average rev-vdW-DF2 put the 7 from the gas 0.56 eV (77%) too low, the 5 splittings on the surface 0.29 eV (31%) too low and the 3 recombinations 0.28 eV (22%) too high. In rev-vdW-DF2, 29 differences between them of over 0.2 eV (0.87 on average) were 58% off, and 86% had the right sign. So rev-vdW-DF2 missed our pass mark (0.2 eV and 25%, with differences under 50% off and 85% right in sign). RPBE met it. Trends between faces are barely tested. No measured case had a halogen, a precursor or a large ligand, or was on Mo or a silicide.", "That check is of clean faces. Among spectators only two values were checked, water's binding among O on Ru and CO's barrier to burning among O on Rh (with 0.44 of a layer, against the measured 0.5), and the mean absolute error was 0.18 eV (20% of the mean size) in rev-vdW-DF2, 0.33 (37%) in r²SCAN+rVV10, 0.18 (21%) in optB88-vdW and 0.27 (30%) in RPBE. These are too few for a pass.", "A lower arrangement may exist. A fragment that is no step's reactant has seldom had such a start.", "Of 161 random states and tops on covered faces, a search twice as long from another seed found one lower by over 0.1 eV for 29 (18%), by 1.12 eV at most, and only a higher one for 25. It found one for 1 of the 2 that had none.", "In 14 random cases with no spin in the narrower cells, VASP's r²SCAN+rVV10 gave the saddles' heights over their two ends within 0.008 eV of this program's on average (1.0% of their mean size), and 0.04 eV at worst."], "outcome": "The top is a saddle that was converged on DFT's forces, with a negative curvature along its mode. DFT relaxations from its two sides gave the structures before and after it. Those could stop at 0.05 eV/Å, so either may be a shelf and no true minimum.", "top_above_the_reactants_eV": {"covered": {"rev-vdW-DF2": 0.17, "r²SCAN+rVV10": 0.16, "optB88-vdW": 0.18, "RPBE": 0.14, "range": "0.04 eV, 25% of their mean size (0.02 eV without RPBE)"}, "clean": {"rev-vdW-DF2": 1.54, "r²SCAN+rVV10": 1.66, "optB88-vdW": 1.52, "RPBE": 1.6}}, "top_above_the_free_molecule_eV": {"covered": {"rev-vdW-DF2": -0.76, "r²SCAN+rVV10": -0.99, "optB88-vdW": -0.74, "RPBE": 0.36, "range": "1.35 eV, 189% of their mean size (0.25 eV without RPBE)", "signs": "differ, but only by RPBE's"}, "clean": {"rev-vdW-DF2": -0.73, "r²SCAN+rVV10": -0.8, "optB88-vdW": -0.57, "RPBE": 0.49}}, "rise_of_the_top_from_the_clean_face_eV": {"rev-vdW-DF2": -0.04, "r²SCAN+rVV10": -0.18, "optB88-vdW": -0.17, "RPBE": -0.13, "range": "0.14 eV, 108% of their mean size (0.14 eV without RPBE)", "signs": "agree"}, "rates": {"about": "By transition-state theory, at kT/h over the highest in free energy of the top and the two sides, with no tunnelling, diffusion or count of equivalent paths. Where two fragments meet, a constant is per site, and is to be multiplied by both coverages. The adsorbate's atoms vibrate harmonically on a rigid slab, with imaginary modes and those under 50 cm⁻¹ raised to that, which understates the entropy of what is loosely bound. They leave out the layer's own vibrations and the entropy of its arrangements. The products apart have no energy here, so no rise to them is counted.", "°C": [200, 300, 400], "forward": {"rev-vdW-DF2_zero_point_change_to_the_top_eV": -0.05, "rev-vdW-DF2_prefactor_over_the_top_at_300_°C_per_s": "3.1e+12", "log10_rate_constant_per_s": {"rev-vdW-DF2": [11.1, 11.4, 11.6], "r²SCAN+rVV10": [11.3, 11.5, 11.7], "optB88-vdW": [11.0, 11.3, 11.5], "RPBE": [11.5, 11.7, 11.8], "range": [0.5, 0.4, 0.3], "range_without_RPBE": [0.3, 0.2, 0.2]}}, "from_the_gas": {"about": "Of an ideal gas that is trapped at every collision, and then either leaves or takes this step, on 15 sites a nm².", "collisions_per_site_and_s_at_10_Pa": [9300.0, 8500.0, 7800.0], "log10_chance_per_collision": {"rev-vdW-DF2": [0.0, -0.1, -0.4], "r²SCAN+rVV10": [0.0, 0.0, 0.0], "optB88-vdW": [0.0, -0.1, -0.5], "RPBE": [-10.1, -9.3, -8.7], "range": [10.1, 9.3, 8.7], "range_without_RPBE": [0.0, 0.1, 0.5]}}}, "in_rev-vdW-DF2": {"apart": {"SiH3N(CH3)2*": "N to 1 Si", "SiH3*": "Si to 1 Si"}, "along_the_path": {"before": {"eV_against_the_top_on_the_structures_mesh": -0.17, "parting_N5–Si10_Å": 1.86, "bonded": "N to 1 Si"}, "top": {"eV_against_the_top_on_the_structures_mesh": 0.0, "parting_N5–Si10_Å": 2.4, "bonded": "N to 1 Si; Si to 1 Si"}, "after": {"eV_against_the_top_on_the_structures_mesh": -0.64, "parting_N5–Si10_Å": 3.83, "bonded": "N to 1 Si; Si to 1 Si"}}, "at_the_top": {"bonds_to_the_slab_Å": {"N5–Si(l)": [1.83], "Si10–Si(l)": [2.49]}, "own_bonds_Å": {"C1–N5": 1.48, "N5–C6": 1.47, "Si10–H11": 1.5, "Si10–H12": 1.49, "Si10–H13": 1.5}, "bader_charge_e": -0.38, "bader_charges_e": {"C1": 0.29, "N5": -1.38, "C6": 0.29, "Si10": 2.23}, "work_function_eV": {"the_layer_alone": 4.97, "with_it": 4.26}, "wavenumbers_cm-1": "153i 88 120 122 196 198 227 237 243 265 311 360 490 563 746 806 839 895 928 1020 1071 1114 1125 1207 1382 1406 1419 1433 1434 1451 2023 2099 2126 2892 2906 2967 2973 2999 3007", "structure_Å": "C1 0.00 0.00 3.93; H2 -0.79 -0.58 3.42; H3 0.88 -0.65 4.07; H4 -0.37 0.32 4.91; N5 0.34 1.20 3.14; C6 1.39 1.99 3.81; H7 1.07 2.20 4.84; H8 2.35 1.44 3.84; H9 1.54 2.94 3.28; Si10 -1.66 2.52 3.02; H11 -0.58 3.46 2.57; H12 -2.16 1.17 2.63; H13 -1.90 2.72 4.49; Si(l) 0.69 0.78 1.39; Si(l) -3.18 3.69 1.43"}}, "notes": ["SiH3N(CH3)2* is bound differently on the clean face (N to 1 Si; Si to 2 Mo and 2 Si; H to 1 Mo (×2)), so the two faces' values are of unlike states.", "SiH3N(CH3)2* is taken as it lands from the gas, with no full bond from its Si to the slab. A form with one may be much lower, and may be the one in which it lands on another face.", "In RPBE the reactant lies above the free molecule at this structure, so barriers and rates from that state mean little there."], "run_times": ["a search for a fragment's layers with the learned potential PET-MAD (104 atoms): 2,033 s on 16 vCPUs (AMD EPYC).", "anneals by molecular dynamics, and relaxations with a learned potential, and not DFT (84 atoms): 94 s on one shared H100.", "relaxations with a learned potential, and not DFT (84 atoms): 1 s on one shared H100.", "rev-vdW-DF2 relaxation of a slab in our DFT code, 4 runs (84 atoms): 54 to 101 s each on 16 vCPUs (AMD EPYC).", "rev-vdW-DF2 single point on a slab in our DFT code, with a search for lower electronic states, 4 runs (84 to 97 atoms): 22 to 727 s each on 16 vCPUs (AMD EPYC, Intel Xeon).", "a search for a fragment's poses with the learned potential PET-MAD (97 atoms): 1,008 s on 16 vCPUs (Intel Xeon).", "a search for a step's saddles with the learned potential PET-MAD (97 atoms): 1,036 s on 16 vCPUs (AMD EPYC).", "rev-vdW-DF2 search for a saddle and its ends in our DFT code, with the learned potential PET-MAD choosing the steps (97 atoms): 605 s on 16 vCPUs (AMD EPYC).", "r²SCAN+rVV10 single point on a slab in our DFT code, with a search for lower electronic states, 2 runs (84 to 97 atoms): 216 to 233 s each on 16 vCPUs (Intel Xeon).", "optB88-vdW single point on a slab in our DFT code, with a search for lower electronic states, 2 runs (84 to 97 atoms): 46 to 70 s each on 16 vCPUs (AMD EPYC, Intel Xeon).", "RPBE single point on a slab in our DFT code, with a search for lower electronic states, 2 runs (84 to 97 atoms): 61 to 82 s each on 16 vCPUs (Intel Xeon).", "rev-vdW-DF2 force constants of an adsorbate by finite differences in our DFT code, 3 runs (97 atoms): 680 to 951 s each on 16 vCPUs (AMD EPYC, Intel Xeon)."]}